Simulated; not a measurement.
{"formula": "ZnGa2TeSe3", "space_group": "P1", "property": "infrared spectrum", "method": {"name": "r²SCAN+rVV10, from the harmonic vibrations at Γ and the Born charges, with the response to a field in r²SCAN", "program": "dft", "known_error": "In our tests of r²SCAN on 200 measured infrared and Raman lines of 41 crystals, half of the frequencies were within 1.6% and nine in ten within 7%, soft ones worst, but no intensity was compared with a measurement."}, "notes": ["By symmetry, the optical modes are 18A, seen in both Raman and infrared spectra.", "Only a few kinds of bond are examined in naming a mode's motion, so it may also stretch others.", "The lines are at their harmonic, transverse frequencies. Stability away from Γ wasn't calculated. Intensities are areas, averaged over directions and for a mole of the formula as it's written. A relative one has the largest as 100. Only the main shares of the kinetic energy are given.", "The values leave out spin–orbit coupling.", "The remaining notes are on the crystal's structure and ground state.", "The gap in r²SCAN+rVV10 is typically 20 to 30% too narrow, by our tests.", "With spin–orbit coupling a gap in r²SCAN+rVV10 is usually too narrow, so it needn't be nearer the real one than the gap without."], "caution": "Some of these results are doubtful; see the notes after them.", "values": {"infrared_active_lines": 18, "strongest_line_cm-1": 231, "its_intensity_km_per_mol": 211, "total_intensity_km_per_mol": 1307, "highest_polar_longitudinal_frequency_cm-1": 268, "lines": [{"frequency_cm-1": 73, "symmetry": "A", "relative_intensity": 1, "raman_active": true, "kinetic_energy": "Se 33%, Te 29%, Zn 22%"}, {"frequency_cm-1": 78, "symmetry": "A", "relative_intensity": 3, "raman_active": true, "kinetic_energy": "Se 48%, Zn 21%, Ga 18%"}, {"frequency_cm-1": 87, "symmetry": "A", "relative_intensity": 0, "raman_active": true, "kinetic_energy": "Zn 34%, Ga 26%, Se 24%"}, {"frequency_cm-1": 94, "symmetry": "A", "relative_intensity": 0, "raman_active": true, "kinetic_energy": "Ga 35%, Te 31%, Se 26%"}, {"frequency_cm-1": 102, "symmetry": "A", "relative_intensity": 0, "raman_active": true, "kinetic_energy": "Se 49%, Ga 34%"}, {"frequency_cm-1": 119, "symmetry": "A", "relative_intensity": 17, "raman_active": true, "kinetic_energy": "Se 50%, Ga 30%, Te 19%"}, {"frequency_cm-1": 136, "symmetry": "A", "relative_intensity": 2, "raman_active": true, "kinetic_energy": "Se 84%"}, {"frequency_cm-1": 168, "symmetry": "A", "relative_intensity": 10, "raman_active": true, "kinetic_energy": "Se 42%, Te 39%, Zn 18%"}, {"frequency_cm-1": 185, "symmetry": "A", "relative_intensity": 15, "raman_active": true, "kinetic_energy": "Se 41%, Te 25%, Zn 24%"}, {"frequency_cm-1": 187, "symmetry": "A", "relative_intensity": 32, "raman_active": true, "kinetic_energy": "Se 52%, Zn 29%", "motion": "stretches Zn–Se"}, {"frequency_cm-1": 194, "symmetry": "A", "relative_intensity": 40, "raman_active": true, "kinetic_energy": "Se 48%, Zn 45%", "motion": "stretches Zn–Se"}, {"frequency_cm-1": 212, "symmetry": "A", "relative_intensity": 97, "raman_active": true, "kinetic_energy": "Se 48%, Zn 34%", "motion": "stretches Zn–Se"}, {"frequency_cm-1": 215, "symmetry": "A", "relative_intensity": 32, "raman_active": true, "kinetic_energy": "Ga 43%, Se 37%"}, {"frequency_cm-1": 223, "symmetry": "A", "relative_intensity": 81, "raman_active": true, "kinetic_energy": "Ga 56%, Se 32%", "motion": "stretches Ga–Se"}, {"frequency_cm-1": 231, "symmetry": "A", "relative_intensity": 100, "raman_active": true, "kinetic_energy": "Ga 51%, Se 48%", "motion": "stretches Ga–Se"}, {"frequency_cm-1": 240, "symmetry": "A", "relative_intensity": 81, "raman_active": true, "kinetic_energy": "Ga 60%, Se 36%", "motion": "stretches Ga–Se"}, {"frequency_cm-1": 242, "symmetry": "A", "relative_intensity": 54, "raman_active": true, "kinetic_energy": "Ga 61%, Se 39%", "motion": "stretches Ga–Se"}, {"frequency_cm-1": 248, "symmetry": "A", "relative_intensity": 52, "raman_active": true, "kinetic_energy": "Ga 59%, Se 38%", "motion": "stretches Ga–Se"}]}, "structure": {"cell": {"a": 5.637, "b": 5.667, "c": 6.764, "alpha": 113.46, "beta": 113.7, "gamma": 91.03}, "sites": [["Zn", "1a", 0, 0, 0], ["Ga", "1a", 0.5183, 0.486, 0.0026], ["Ga", "1a", 0.7764, 0.2599, 0.5149], ["Te", "1a", 0.3804, 0.8599, 0.284], ["Se", "1a", 0.1441, 0.1124, 0.7433], ["Se", "1a", 0.6214, 0.6186, 0.7418], ["Se", "1a", 0.9036, 0.3896, 0.2647]], "relaxed_in": "r²SCAN+rVV10", "starting_structure": "a calculated one from the Open Quantum Materials Database"}, "ground_state": {"method": "r²SCAN+rVV10", "program": "dft", "energy_above_hull_meV_per_atom": 13, "magnetic_order": "none"}, "notes_on_the_results": {"notes": ["The second strongest line, at 212 cm⁻¹, is 97% as strong as the strongest, so a small error could make them change places.", "The Born charges, as means over directions and each element's atoms, are 2.07 for Zn, 2.61 for Ga, −1.37 for Te and −1.97 for Se. A line's dipole needn't follow from the mean Born charges, since their principal values run from −1.84 to −0.56 for Te and from −2.61 to −1.05 for Se."]}, "run_times": {"this_property": ["r²SCAN+rVV10 finite-difference Γ-point phonons with their ground state (7 atoms, 100 k-points): 4.4 min on 16 vCPUs (AMD EPYC).", "r²SCAN DFPT permittivity and Born charges with their ground state (7 atoms, 100 k-points, 294-point k-mesh for the density and further k-points of its own for the field's response): 98 s on 16 vCPUs (AMD EPYC).", "Together these used 96 vCPU-minutes."]}}